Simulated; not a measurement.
{"formula": "Ni7PtAs2", "space_group": "I4/mmm", "property": "altermagnetism and spin splitting", "method": {"name": "r²SCAN", "program": "dft", "known_error": "Its classing of a given order agreed with a second analysis for all 137 antiferromagnets in our tests, so it is as sure as the calculated order and structure."}, "notes": ["The values leave out spin–orbit coupling.", "The remaining notes are on the crystal's structure and ground state.", "r²SCAN can give a metal moments that are too large, or that the real one lacks, and can choose the wrong order."], "values": {"is_altermagnet": false, "largest_spin_moment_within_a_sphere_μB": 0.56}, "structure": {"cell": {"a": 3.638, "c": 19.066}, "sites": [["Ni", "2a", 0, 0, 0], ["Ni", "4d", 0, 0.5, 0.25], ["Ni", "8g", 0, 0.5, 0.0961], ["Pt", "2b", 0, 0, 0.5], ["As", "4e", 0, 0, 0.1717]], "relaxed_in": "r²SCAN", "starting_structure": "a calculated one from the Alexandria database"}, "ground_state": {"method": "r²SCAN", "program": "dft", "energy_above_hull_meV_per_atom": 66, "magnetic_order": "antiferromagnetic"}, "notes_on_the_results": {"notes": ["In the calculated order, spins are opposed in half of the Ni1–Ni1 pairs at 3.64 Å and in all at 5.14 Å. An element's sites are numbered as they come in the structure. The real crystal's pattern can be another.", "It isn't an altermagnet, since a translation takes one spin's atoms to the other's, which makes the two spins' bands the same at every k-point. None of the orders that were searched is one.", "The remaining notes are on the crystal's structure and ground state.", "Spin–orbit coupling takes the ground state's largest spin moment from 0.56 to 0.22 μB."]}}